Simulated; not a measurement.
{"formula": "Li3ScPu2Te6", "space_group": "C2/m", "property": "band gap", "method": {"name": "HSE06, without phonons or spin–orbit coupling", "program": "dft", "known_error": "We have no test on such magnets, and in our tests on four magnetic dioxides of actinides HSE06 missed the measured gap by 0.3 eV on average."}, "notes": ["Whether the gap is direct is judged in the zone of the magnetic cell, which is twice as large as the crystal's primitive cell and folds its bands.", "Spin–orbit coupling, which is left out, splits a partly filled f shell, and may change this gap markedly.", "The remaining notes are on the crystal's structure and ground state.", "A partly filled 5f shell has several states in r²SCAN, and a calculation can end in one that is up to 0.1 eV per atom above the lowest, with another gap and another ranking of the magnetic orders.", "r²SCAN+rVV10 can choose the wrong magnetic order, or give one to a crystal that really has none."], "caution": "The crystal's structure or ground state is in some doubt; see the notes after the results.", "values": {"band_gap_eV": 1.48, "gap_type": "indirect", "least_direct_gap_eV": 1.65, "band_gap_with_spin_orbit_eV": null}, "structure": {"cell": {"a": 7.485, "b": 13.116, "c": 7.389, "beta": 110.19}, "sites": [["Li", "2a", 0, 0, 0], ["Li", "4g", 0, 0.3315, 0], ["Sc", "2d", 0, 0.5, 0.5], ["Pu", "4h", 0, 0.1667, 0.5], ["Te", "4i", 0.2675, 0, 0.7521], ["Te", "8j", 0.2432, 0.3418, 0.7541]], "relaxed_in": "r²SCAN+rVV10", "starting_structure": "a calculated one from the Alexandria database"}, "ground_state": {"method": "r²SCAN+rVV10", "program": "dft", "energy_above_hull_meV_per_atom": 17, "band_gap_eV": 0.56, "band_gap_with_spin_orbit_eV": 0.45, "magnetic_order": "antiferromagnetic"}, "notes_on_the_results": {"notes": ["HSE06 with spin–orbit coupling isn't set up here for magnets. The change that the coupling makes in r²SCAN+rVV10 would leave a gap of 1.37 eV, but what it does to this partly filled shell there needn't hold in HSE06.", "The remaining notes are on the crystal's structure and ground state.", "The ground state's moments on plutonium are the spins alone, without the orbital moments that spin–orbit coupling brings. The real moments on plutonium, and their order, may be quite different, or they may vanish.", "The ground state's band edges weren't searched for again with spin–orbit coupling, so its gap with that may be too wide."]}, "run_times": {"this_property": ["HSE06 single point with band energies, 2 runs (24 atoms, 12 k-points, bands at 3 k-points, spin-polarised): 20 to 40 min each on 32 vCPUs (Intel Xeon).", "PBEsol+U single point, 2 runs (24 atoms, 4 k-points, spin-polarised): 29 to 57 s each on 4 vCPUs (Intel Xeon).", "PBEsol+U search for the lowest filling of the orbitals (24 atoms, 4 k-points, spin-polarised, light settings): 12 min on 4 vCPUs (Intel Xeon).", "Together these used 33 vCPU-hours."]}}